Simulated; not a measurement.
{"formula": "Na2Tl2CoF6", "space_group": "C2/m", "property": "electric field gradients and quadrupole couplings", "method": {"name": "r²SCAN+U (U = 2.3 eV on Co)", "program": "dft", "known_error": "In our tests on 74 crystals, none a known magnet or with a U, 83 quadrupole couplings lay typically 10% from the measured ones, but small ones can be far off, and in four salts with nearly degenerate d orbitals Fe's Mössbauer splittings were mostly 1.6 to 3 times too large."}, "notes": ["The gradients are for atoms at rest. Vzz is the tensor's principal value of largest size. A coupling is the size of eQVzz/h, for the isotope's tabulated quadrupole moment Q (Stone, IAEA, INDC(NDS)-0833, 2021). A site's number counts its element's sites in the structure's order.", "Spin–orbit coupling is left out, which can move the gradients at and beside Tl. In our tests it moved some heavy elements' by next to nothing, and Bi's in Bi₂Se₃ by over half.", "We haven't compared a gradient at Tl with measurement, so the known error doesn't cover it.", "The gradients are those of the magnetic state, whose order, uneven filling of the orbitals or slight distortion can give a site a gradient or an asymmetry that the structure's symmetry forbids. Where it makes a site's atoms differ, the largest is given. An NQR line leaves out the hyperfine field of that order, which would split it.", "The remaining notes are on the crystal's structure and ground state.", "In our tests on five chlorides and bromides, the gap in r²SCAN with a U was up to 1.5 eV too narrow. We have tested no fluoride, whose gap may be several eV too narrow.", "With spin–orbit coupling a gap in r²SCAN+U is usually too narrow, so it needn't be nearer the real one than the gap without.", "r²SCAN+U can choose the wrong magnetic order, or give one to a crystal that really has none."], "caution": "The crystal's structure or ground state is in some doubt; see the notes after the results.", "values": {"sites": {"Na": {"Vzz_1e21_V_per_m2": 0.83, "asymmetry": 0.27, "Vzz_axis": "at 64° to its shortest bond (to F)", "isotope": "23Na", "quadrupole_coupling_size_MHz": 2.08, "highest_NQR_line_MHz": 1.05}, "Tl": {"Vzz_1e21_V_per_m2": -9.17, "asymmetry": 0.26}, "Co": {"Vzz_1e21_V_per_m2": 9.12, "asymmetry": 0.31, "isotope": "59Co", "quadrupole_coupling_size_MHz": 92.6, "highest_NQR_line_MHz": 19.7}, "F1": {"Vzz_1e21_V_per_m2": 3.11, "asymmetry": 0.48}, "F2": {"Vzz_1e21_V_per_m2": 4.74, "asymmetry": 0.38}}}, "structure": {"cell": {"a": 5.853, "b": 9.81, "c": 6.511, "beta": 107.15}, "sites": [["Na", "4g", 0, 0.3383, 0], ["Tl", "4h", 0, 0.1751, 0.5], ["Co", "2a", 0, 0, 0], ["F", "4i", 0.2325, 0, 0.812], ["F", "8j", 0.2083, 0.1531, 0.177]], "relaxed_in": "r²SCAN+U (U = 2.3 eV on Co)", "starting_structure": "a calculated one from the Alexandria database"}, "ground_state": {"method": "r²SCAN+U", "program": "dft", "energy_above_hull_meV_per_atom": 51, "magnetic_order": "ferromagnetic", "kind_of_order_is_decided_in_this_method": false}, "notes_on_the_results": {"notes": ["The remaining notes are on the crystal's structure and ground state.", "The magnetic order is undecided, since the lowest states are too close to rank with confidence.", "The gap depends on the order: in r²SCAN+U and on the same k-points, another state, with opposed spins and no net moment, has a gap that is 0.09 eV wider.", "The electrons with a U may settle in several states, and this is the lowest that a search found in this cell."]}, "run_times": {"this_property": ["r²SCAN+U single point with electric field gradients (11 atoms, 240 k-points, spin-polarised): 31 s on 16 vCPUs (Intel Xeon)."]}}